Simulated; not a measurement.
{"formula": "Rb3Ce3PaTe8", "space_group": "R-3m", "property": "refractive index and optical absorption", "method": {"name": "r²SCAN+rVV10 by independent particles, moved to HSE06's gap, without excitons, local fields, phonons or spin–orbit coupling", "program": "dft", "known_error": "We have no test on magnets, and in our tests on 54 other crystals with direct gaps over 1.2 eV, it missed the refractive index measured below the gap by 3% on average."}, "notes": ["Spin–orbit coupling, which is left out, splits a partly filled f shell, and may change the gap and this spectrum markedly.", "The onsets share the error of HSE06's gap. We have no test on such magnets, and in our tests on four magnetic dioxides of actinides HSE06 missed the measured gap by 0.3 eV on average.", "Coordinates of k are in the reciprocal axes of the conventional cell.", "The remaining notes are on the crystal's structure and ground state.", "Few compounds of Pa have been made, so a missing competing phase is likelier than usual.", "r²SCAN leaves the 4f electron of trivalent Ce at the Fermi level, which can make an insulator a metal. A partly filled 4f shell has several states in r²SCAN, and a calculation can end in one that is up to 0.1 eV per atom above the lowest.", "A partly filled 5f shell has several states in r²SCAN, and a calculation can end in one that is up to 0.1 eV per atom above the lowest, with another gap and another ranking of the magnetic orders.", "Spin–orbit coupling, which is left out, splits the 5f bands of protactinium, and may change the band gap markedly.", "Beside the open 4f shell of trivalent Ce, Eu or Yb, the gap in r²SCAN+rVV10 usually opens at the 4f levels, and was 4 to 8 times too narrow in our tests on five oxides.", "r²SCAN+rVV10 can choose the wrong magnetic order, or give one to a crystal that really has none."], "caution": "Some of these results are doubtful; see the notes after them.", "values": {"refractive_index_at_long_wavelengths": 2.27, "electronic_permittivity": 5.15, "refractive_index_at_589_nm": 2.45, "refractive_index_at_589_nm_by_polarisation": {"across c": 2.53, "along c": 2.27}, "birefringence_at_long_wavelengths": 0.17, "birefringence_at_589_nm": 0.266, "abbe_number": null, "onset_of_direct_absorption_at_1_per_μm_eV": 2.18, "onset_above_band_gap_eV": 0.06, "onset_of_direct_absorption_at_10_per_μm_eV": 3.71, "direct_absorption_at_589_nm_per_μm": 0, "efficiency_of_an_ideal_solar_cell_0.5_μm_thick_by_direct_absorption_percent": 11.7}, "structure": {"cell": {"a": 9.217, "c": 25.575}, "sites": [["Rb", "9d", 0.5, 0, 0.5], ["Ce", "9e", 0.5, 0, 0], ["Pa", "3a", 0, 0, 0], ["Te", "6c", 0, 0, 0.264], ["Te", "18h", 0.1623, 0.8377, 0.0677]], "relaxed_in": "r²SCAN+rVV10", "starting_structure": "a calculated one from the Alexandria database"}, "ground_state": {"method": "r²SCAN+rVV10", "program": "dft", "energy_above_hull_meV_per_atom": 17, "magnetic_order": "ferromagnetic", "kind_of_order_is_decided_in_this_method": false}, "notes_on_the_results": {"notes": ["Every transition is moved up by 1.37 eV, which makes the least direct gap 2.17 eV, as in HSE06. The band gap in HSE06 is 2.12 eV, and without a phonon or the flip of a spin nothing is absorbed between the two.", "The transition across r²SCAN+rVV10's least direct gap, at the zone-boundary point k = (0.5, 0, 0.5), is forbidden or nearly so: its Kane energy 2|p|²/m is under 0.01 eV. The first transition at that point whose mean Kane energy is 1 eV or more lies 2.07 eV higher.", "Some polarisation reaches 1 per μm at 2.17 eV, but from 2.79 to 3.52 eV none does, and only at 3.53 eV do they all. By axis, it is first reached at 2.17 eV across c and 3.53 eV along c. In between, the strongest absorption falls back to 0.31 per μm, at 3.13 eV.", "Up to 9 eV, the mean ε₂, smoothed by 0.1 eV, has peaks of 0.31 at 2.4 eV, 9.2 at 4.3 eV and 8.0 at 6.9 eV.", "The mean index rises by 0.0825 from 656 to 486 nm, for an Abbe number of 17.6, which doesn't count, since the crystal absorbs at or near those wavelengths.", "Sunlight (AM1.5G) offers 12.1 mA/cm² above the band gap of 2.12 eV, of which a film 500 nm thick on a mirror, with no reflection at its front, absorbs 7.1 by direct transitions. With only the radiative loss of a perfect absorber with that gap, a film's efficiency would be 11.7%. That is as uncertain as the absorption near the edge.", "The shift exceeds the gap that it corrects, so the strength of the absorption near the edge is uncertain. Where that absorption is strong, the index is uncertain too, even at long wavelengths. In a magnet one shift for all transitions is crude, and those within an ion's own shell, which colour many such crystals, are missing. With Pa, spin–orbit coupling could lower the edge by anything from almost nothing to about 1.2 eV, and no value from this spectrum is corrected for that. If p, d or f levels of Pa and Te form a band edge, spin–orbit coupling mixes them, which can brighten a weak or forbidden transition, though not one that parity forbids, and can shrink the spread between polarisations. r²SCAN+rVV10 misplaces the f levels of Ce and Pa, so the transitions from or to them are unreliable.", "A weaker band lies below the main absorption, and the onset at 1 per μm may be either's.", "The remaining notes are on the crystal's structure and ground state.", "The ground state's moments on protactinium are the spins alone, without the orbital moments that spin–orbit coupling brings. The real moments on protactinium, and their order, may be quite different, or they may vanish.", "The magnetic order is undecided, since the states that were compared may fill their orbitals differently."]}, "run_times": {"this_property": ["HSE06 single point with band energies (15 atoms, 16 k-points, bands at 3 k-points, spin-polarised): 11 min on 16 vCPUs (Intel Xeon).", "HSE06 single point with band energies (15 atoms, 16 k-points, bands at 3 k-points, spin-polarised): 3.3 min on 32 vCPUs (Intel Xeon).", "PBEsol+U single point, 6 runs (15 atoms, 9 k-points, spin-polarised): 42 s to 7.7 min each on 4 vCPUs (Intel Xeon), summing to 29 min.", "PBEsol+U search for the lowest filling of the orbitals (15 atoms, 9 k-points, spin-polarised, light settings): 20 min on 4 vCPUs (Intel Xeon).", "r²SCAN+rVV10 single point with independent-particle optics, 2 runs (15 atoms, 4×4×4 k-mesh, spin-polarised): 2.5 min (1 k-point for the optics, 76 empty bands) and 46 min (152 empty bands, k·p interpolation between the k-points) on 16 vCPUs (Intel Xeon).", "Together these used 21 vCPU-hours."]}}